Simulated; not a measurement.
{"formula": "La2TiPdAs2O2", "space_group": "P-4m2", "property": "spin–orbit splittings at the band edges", "method": {"name": "r²SCAN with spin–orbit coupling", "program": "dft", "known_error": "In our tests on 11 semiconductors with no atom heavier than tellurium, r²SCAN's split-off energies were typically 5% under the measured ones (in Carrier and Wei, arXiv:cond-mat/0403409), while its gaps are usually too narrow, and its spin splittings have had only one test against measurement (Sakano et al., arXiv:1205.3005)."}, "notes": ["The bands, and so the gap, were made self-consistent with spin–orbit coupling, with no atom moved.", "Coordinates of k are in the reciprocal axes of the conventional cell."], "caution": "Some of these results are doubtful; see the notes after them.", "structure": {"cell": {"a": 4.114, "c": 9.058}, "sites": [["La", "2g", 0, 0.5, 0.3671], ["Ti", "1a", 0, 0, 0], ["Pd", "1b", 0.5, 0.5, 0], ["As", "2g", 0, 0.5, 0.8351], ["O", "1c", 0.5, 0.5, 0.5], ["O", "1d", 0, 0, 0.5]], "relaxed_in": "r²SCAN", "starting_structure": "a calculated one from the Open Quantum Materials Database"}, "values": {"r²SCAN_gap_without_the_coupling_eV": 0.28, "r²SCAN_gap_with_the_coupling_eV": 0.26, "valence_top_at": "near k = (0.01, 0.01, 0)", "conduction_bottom_at": "near k = (0.36, 0.36, 0)", "valence_spin_splitting_meV": 19, "valence_spin_splitting_coefficient_α_eV_Å": 0.5, "conduction_spin_splitting_meV": 8}, "ground_state": {"method": "r²SCAN", "program": "dft", "energy_above_hull_meV_per_atom": 0, "magnetic_order": "none"}, "notes_on_the_results": {"notes": ["r²SCAN's gap with the coupling, 0.26 eV, is well under HSE06's with spin–orbit coupling, 0.60, which can make the spin splittings many times too large.", "Without the coupling, the valence edge at Γ has three levels within 126 meV. With it, the second pair of levels there lies 31 meV lower than the first, and the third 140 meV lower. The closest fit to one threefold level has a split-off energy of 41 meV. That doesn't count as a value, since unrelated levels can fit so small an energy by chance.", "Without the coupling, the conduction edge isn't a threefold level that lies clear of the other bands, so it gets no split-off energy.", "Spins at the valence edge: the band's two branches lie 19 meV apart. The edge lies 0.022 Å⁻¹ from Γ, where time reversal makes them meet, and 3.9 meV higher than the band there. Near Γ they part by 2αk, with a linear coefficient α of 0.50 eV Å across [0 0 1] and next to nothing along it. The two branches carry next to no spin.", "Spins at the conduction edge: the band's two branches lie 8.1 meV apart. The edge is a valley away from the k-points at which time reversal makes them meet, so it has no linear coefficient.", "The remaining notes are on the crystal's structure and ground state.", "In r²SCAN, a gap as narrow as this crystal's is often half the real one, or less."]}, "run_times": {"this_property": ["r²SCAN+SOC single point with band energies (8 atoms, 100 k-points, with a search for the band edges over many further k-points): 26 s on 16 vCPUs (AMD EPYC)."]}}